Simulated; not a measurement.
{"property": "capture of carriers at a defect's level", "host": "Hf₀.₅Zr₀.₅O₂ in hafnia's polar orthorhombic form, with Hf and Zr in alternate (001) planes", "formula": "HfZrO4", "space_group": "Pc", "defect": "Ga on a site of Hf next to N on a site of O", "symbol": "Ga_Hf–N_O", "level": "(+1/0)", "lies_on": "site 2 of O's 4 kinds (2 Hf and 1 Zr at a mean 2.11 Å in the crystal)", "series": ["Capture at the levels of Ga_Hf–N_O in Hf₀.₅Zr₀.₅O₂ in hafnia's polar orthorhombic form, with Hf and Zr in alternate (001) planes", "Capture at the (+1/0) level of Ga_Hf in Hf₀.₅Zr₀.₅O₂ in hafnia's polar orthorhombic form, with Hf and Zr in alternate (001) planes, alone and with a neighbouring defect", "Capture at the (+1/0) level of N_O in Hf₀.₅Zr₀.₅O₂ in hafnia's polar orthorhombic form, with Hf and Zr in alternate (001) planes, alone and with a neighbouring defect"], "method": "Every value is calculated by DFT, and not measured, in our plane-wave PAW DFT code. Each is under its method's name: the screened hybrid HSE06; DD-r²SCAN, which is r²SCAN with a share of 1/ε∞ = 0.205 of unscreened exact exchange; the middle-range hybrid HISS; or plain r²SCAN, whose gap is too narrow. The cell has 144 sites, on r²SCAN's lattice, with one mean-value k-point and smooth cutoffs centred on 510 eV (HSE06 and HISS) and 540 eV (DD-r²SCAN and r²SCAN). Each charge's start came from a search of many sites, shapes and spins in r²SCAN and HSE06, on an earlier build. HSE06 relaxed those starts. To find two states that a downhill path joins, one charge's structure is then given the other charge and relaxed. Each method relaxed both states at those spins, and followed each along the line through the minima, with closed shells kept unpolarised. Lower electronic states were searched for at both minima's structures, and not at the other points. The points take a looser SCF tolerance than the default, which moved a test's energy by under 0.2 meV. Where the carrier leaves its orbital on the defect, the difference of the two curves is extended as a straight line. Levels have Kumagai and Oba's correction (Phys. Rev. B 89, 195205), and count from that method's own band edges. The ions beyond the cell are added, as a second vibration that a point charge displaces, to the relaxation energies, Huang–Rhys factors, light, barriers and cross-sections. Cross-sections follow Alkauskas, Yan and Van de Walle (Phys. Rev. B 90, 075202), on each method's anharmonic curves. All take HSE06's electron–phonon coupling with the bands within 26 meV of the edge, uncorrected for the cell's charge, and a point charge's Sommerfeld factor at HSE06's harmonic mean mass. That analysis is by our own code. There is no spin–orbit coupling, dispersion term, vibrational entropy or narrowing of the gap by vibrations.", "lab_check": {"result": "This kind missed most of the marks that were set before it was compared with measurements. Only its levels passed. The figures are HSE06's, mostly for Si, Ge and GaN, and no gate oxide or silicon nitride was checked.", "levels": "Passed in HSE06 and DD-r²SCAN, and missed in the other two. 55 of 57 were found, and missed by 0.13 eV on average (10% of the gap), and by up to 0.67. DD-r²SCAN's missed by 0.13, HISS's by 0.18 and r²SCAN's by 0.28. Differences within a host missed by 0.14 eV, which is 90% of their mean size, though those over 0.2 eV had the right sign in 93% of pairs. The only three in oxides (Ga₂O₃ and ZnO) were all about 0.4 eV too shallow (34 to 71% of their depth). HSE06's gaps of GaN and AlN are 8% too narrow, and the other hybrids' 5 to 16% too wide. Oxides' gaps may be further off.", "relaxation_energies": "Missed. 20 were too large by 0.17 eV on average (53% of the measured mean), as an offset and not a factor, and the other hybrids' were larger still. In GaN about 0.07 eV of that comes from how the measured ones are defined. Changes within a host were good to 28%, and those over 0.1 eV had the right sign in 96% of pairs. Ten phonon energies were 37% too low, largely as they leave out the ions beyond the cell.", "light": "Missed. All 16 energies were too low, by 0.45 eV on average (17%; DD-r²SCAN's missed by 12% and HISS's by 11%) and by up to 1.3 in ZnO, though changes over 0.2 eV within a host all had the right sign. Ten widths in GaN were within 11% on average, but their order was unreliable.", "cross_sections": "Missed badly. 30 of 44 got a value. The 16 that release under three times their relaxation energy were off by a median factor of 10, and by up to 10⁵. The other 14 were off by a median factor of about 6,000, and by up to 10¹⁰ or more, nearly all too low, as were all 7 at attractive centres.", "barriers": "Missed. The cross-sections' own had a value for only 11, which missed by 0.02 eV on average, or as much as their size. Of the 16 classical barriers on the curves, 8 were under 0.1 eV, and the rest were 0.12 to 2.3 eV. So a high barrier or a small cross-section here doesn't show that the real capture is slow."}, "known_error": "A random sample, of 69 levels of 25 defects, was repeated in HSE06 in a cell about twice as large, at one k-point. In gaps over 2 eV the levels moved by 0.3% of the gap on average, the relaxation energies by 1.5% of their mean and the barriers by 5% of theirs. In narrower gaps those were 1.3%, 7% and 27%, the last mostly in a few cases. Cross-sections typically moved under twofold, but at worst by over 10⁵ (in Ge). By the later, fuller set of those repeats, about one in nine distances between the minima, and one in seven Huang–Rhys factors, moved by 10% or more. Searching 26 crossings in all coordinates changed their barriers by about 20% of their mean, and lowered 5 by over 0.1 eV. In a small cell, VASP's HSE06 repeated 172 sums of the two relaxation energies to 0.3% of their mean in the wider gaps, and to 0.5% in the narrower. In one more it ended in another electronic state, and was 55% higher. A barrier that rests on an extended curve is rough. Searching 61 defects again, with three times the random moves, found a lower state at 7 of their 183 stable charges (4%).", "definitions": "Q is the mass-weighted distance along the straight line from the higher charge's minimum (x = 0) to the lower's (x = 1). A charge's relaxation energy is its energy at the other's structure above its own minimum. Its phonon energy is from the cell's curvature along Q about that minimum, and its Huang–Rhys factor counts the phonons in its relaxation. A barrier on the curves is the least classical energy at which the two states meet, with the carrier at its band's edge. Tunnelling or a crossing off the line can make a real activation energy far lower, and a repulsive centre's field adds to it. Marcus's is (released − λ)²/4λ, for the mean relaxation energy λ, where the two are within twofold. A capture is inverted if it releases more than the final charge's relaxation energy. Light's energies are vertical ones, between the level and that band's edge. They're given where they lie in the gap and both charges keep the carrier on the defect, and don't show that it glows. A width is at half height, for a Gaussian. It takes one vibration along the line for all those in the cell, and so is narrower than they would give wherever soft and stiff ones both take part. A cross-section is for direct capture by many phonons alone, into one final structure, and is the coefficient over √(3kT/m), with the density-of-states mass. It leaves out capture through excited or hydrogen-like states, other vibrations, Auger capture and light, so a real one can be far larger. The carrier is taken to be in its band, though many oxides trap holes by themselves. A host's atom between the sites, with an empty site beside it, has sometimes just swung aside by about 1 Å, with its bonds whole. A small v is a vacancy.", "notes_with_values_in_HSE06_unless_they_name_another_method": ["In this host HSE06 traps a hole with no defect, about 0.35 eV from its band's edge. So a defect binds one only by as much as its level is deeper than that.", "Some of these results are doubtful; see the notes after them."], "band_gap_eV": {"HSE06": 5.62, "DD-r²SCAN": 6.33, "HISS": 6.49, "r²SCAN": 4.47}, "level_above_valence_band_eV": {"HSE06": 2.65, "DD-r²SCAN": 3.09, "HISS": 3.26, "r²SCAN": 1.86}, "distance_between_the_minima_u½Å": {"HSE06": 4.6, "DD-r²SCAN": 2.9, "HISS": 5.92, "r²SCAN": 3.99}, "longest_move_of_an_atom_Å": {"HSE06": 0.42, "DD-r²SCAN": 0.22, "HISS": 0.6, "r²SCAN": 0.33}, "part_of_each_relaxation_energy_from_ions_beyond_the_cell_eV": 0.29, "states": [{"charge": 1, "net_spin_μB": 1, "structure_in_HSE06": "One N lies between the sites, with 1 O at 1.37 Å, 1 Ga at 1.92 Å and 1 Zr at 2.40 Å. One Ga lies 0.46 Å from a 7-fold site of Hf, with 4 O at 1.86 to 2.14 Å and 1 N at 1.92 Å. A 3-fold site of O is empty, 1.19 Å from the N and 2.42 Å from the Ga. Those two atoms are 1.92 Å apart.", "relaxation_energy_eV": {"HSE06": 1.32, "DD-r²SCAN": 1.37, "HISS": 1.37, "r²SCAN": 1.24}, "phonon_energy_meV": {"HSE06": 24, "DD-r²SCAN": 34, "HISS": 25, "r²SCAN": 25}, "Huang_Rhys_factor": {"HSE06": 46.0, "DD-r²SCAN": 35.0, "HISS": 46.0, "r²SCAN": 41.0}}, {"charge": 0, "net_spin_μB": 0, "structure_in_HSE06": "One N lies 0.96 Å from a 3-fold site of O, with 1 O at 1.51 Å, 1 Ga at 1.86 Å and 1 Zr at 2.17 Å. One Ga lies 0.37 Å from a 7-fold site of Hf, with 1 N at 1.86 Å and 4 O at 1.86 to 2.28 Å. Those two atoms are 1.86 Å apart. Of the host's other atoms, these have drawn together: O–Zr from 3.23 to 2.66 Å.", "relaxation_energy_eV": {"HSE06": 1.29, "DD-r²SCAN": 1.29, "HISS": 1.41, "r²SCAN": 1.21}, "phonon_energy_meV": {"HSE06": 22, "DD-r²SCAN": 31, "HISS": 22, "r²SCAN": 23}, "Huang_Rhys_factor": {"HSE06": 49.0, "DD-r²SCAN": 36.0, "HISS": 53.0, "r²SCAN": 44.0}}], "electron_capture": {"reaction": "Ga_Hf–N_O(+1) + e⁻ → Ga_Hf–N_O(0)", "centre": "attractive", "energy_released_eV": {"HSE06": 2.97, "DD-r²SCAN": 3.24, "HISS": 3.23, "r²SCAN": 2.6}, "Marcus's_barrier_eV": {"HSE06": 0.53, "DD-r²SCAN": 0.69, "HISS": 0.61, "r²SCAN": 0.39}, "emitted_light_eV": {"HSE06": 1.68, "DD-r²SCAN": 1.95, "HISS": 1.82, "r²SCAN": 1.4}, "its_width_at_0_K_eV": {"HSE06": 0.48, "DD-r²SCAN": 0.55, "HISS": 0.46, "r²SCAN": 0.48}, "absorbed_light_that_frees_the_carrier_eV": {"HSE06": 4.28, "DD-r²SCAN": 4.61, "HISS": 4.6, "r²SCAN": 3.84}, "doubts_on_the_cross_section": "An attractive centre often captures much faster through its hydrogen-like states.", "direct_multiphonon_cross_section_at_300_K_cm²": {"HSE06": 5.8e-21, "HISS": 9.7e-23, "r²SCAN": 5.3e-19}, "its_range_among_the_hybrids_in_decades": 1.8, "in_HSE06": {"coupling_eV_per_u½Å": 0.016, "coupling_taken_at": "Ga_Hf–N_O(0)", "Sommerfeld_factor_at_300_K": 9.2, "coefficient_at_300_K_cm³_per_s": 5e-14, "cross_section_cm²": {"150 K": 8e-22, "450 K": 4.8e-20}, "its_activation_energy_near_300_K_eV": 0.12}}, "hole_capture": {"reaction": "Ga_Hf–N_O(0) + h⁺ → Ga_Hf–N_O(+1)", "centre": "neutral", "energy_released_eV": {"HSE06": 2.65, "DD-r²SCAN": 3.09, "HISS": 3.26, "r²SCAN": 1.86}, "Marcus's_barrier_eV": {"HSE06": 0.35, "DD-r²SCAN": 0.59, "HISS": 0.63, "r²SCAN": 0.08}, "emitted_light_eV": {"HSE06": 1.34, "DD-r²SCAN": 1.72, "HISS": 1.89, "r²SCAN": 0.62}, "its_width_at_0_K_eV": {"HSE06": 0.47, "DD-r²SCAN": 0.57, "HISS": 0.43, "r²SCAN": 0.48}, "absorbed_light_that_frees_the_carrier_eV": {"HSE06": 3.94, "DD-r²SCAN": 4.38, "HISS": 4.67, "r²SCAN": 3.07}, "direct_multiphonon_cross_section_at_300_K_cm²": {"HSE06": 1.7e-20, "HISS": "under 1e-24", "r²SCAN": 9.2e-17}, "in_HSE06": {"coupling_eV_per_u½Å": 0.0047, "coupling_taken_at": "Ga_Hf–N_O(+1)", "Sommerfeld_factor_at_300_K": 1.0, "coefficient_at_300_K_cm³_per_s": 1.2e-13, "cross_section_cm²": {"150 K": 3e-21, "450 K": 8.8e-20}, "its_activation_energy_near_300_K_eV": 0.09}}, "agreement_between_methods": {"the_level_lies": {"in the gap's lower half": "HSE06, DD-r²SCAN and r²SCAN", "in the gap's upper half": "HISS"}, "the_lower_barrier_on_the_curves_is": {"the hole's": "HSE06, DD-r²SCAN and r²SCAN", "the electron's": "HISS"}, "the_electron's_capture_is": {"inverted": "HSE06, DD-r²SCAN, HISS and r²SCAN"}, "the_hole's_capture_is": {"inverted": "HSE06, DD-r²SCAN, HISS and r²SCAN"}, "range_of_λ_among_the_hybrids_as_percent_of_its_mean": 6}, "atoms_in_HSE06": {"orbital_that_takes_the_carrier": "By Löwdin's projections at x = 0.5 and one k-point, which can make like atoms differ, it has 70% on N1 (mostly p) and 9% on O1 (mostly p), and 1% on the half of the atoms that is furthest from the defect.", "bonds_and_near_distances_that_change_most_Å_from_+1_to_0": ["O5–Ga1 2.138 → 2.632", "O7–Ga1 2.463 → 2.023", "O4–Ga1 1.993 → 2.279", "O1–Zr1 2.942 → 2.659", "Zr1–N1 2.399 → 2.175", "O1–N1 1.367 → 1.508"], "columns": "atom | place at x = 0, in Å from the defect's middle | move to x = 1, in Å | moments at x = 0 and 1, in μB | Bader charges likewise", "nearest_atoms": ["N1 | 0.46 0.42 -0.31 | -0.20 0.10 -0.01 | 0.69 0.00 | -0.47 -0.94", "Ga1 | 0.17 -1.27 0.56 | 0.07 0.32 0.26 | 0.02 0.00 | 1.97 1.94", "O1 | 1.83 0.40 -0.38 | -0.07 0.09 -0.13 | 0.14 0.00 | -0.90 -1.00", "O2 | -1.13 -1.87 1.74 | 0.01 0.03 -0.03 | 0.00 0.00 | -1.36 -1.36", "O4 | 1.32 -2.18 -0.80 | 0.01 0.02 0.01 | 0.01 0.00 | -1.38 -1.38", "O5 | -1.36 -1.87 -0.81 | -0.11 -0.11 -0.08 | 0.01 0.00 | -1.37 -1.34", "Zr1 | 0.02 1.89 -2.16 | 0.03 -0.09 0.09 | 0.01 0.00 | 2.71 2.70", "O6 | -1.32 2.96 -0.77 | -0.02 0.06 0.00 | 0.00 0.00 | -1.40 -1.40", "Hf1 | -2.53 1.94 0.58 | 0.04 -0.01 -0.02 | 0.00 0.00 | 2.75 2.75", "O7 | 0.81 0.17 2.44 | -0.01 -0.05 0.00 | 0.02 0.00 | -1.31 -1.35", "O8 | -3.15 0.21 -0.25 | 0.01 -0.01 0.00 | 0.00 0.00 | -1.39 -1.39", "O9 | 0.84 0.18 -2.88 | 0.04 0.02 -0.12 | 0.03 0.00 | -1.34 -1.35", "O10 | 1.31 2.92 -0.81 | 0.00 0.07 0.00 | 0.00 0.00 | -1.38 -1.38"]}, "curves_in_HSE06": {"columns": "x | Q in u½Å | the cell's energy in eV above its own minimum, of Ga_Hf–N_O(+1) | of Ga_Hf–N_O(0). Brackets mark a point that the curve leaves out, as one charge's electrons are changing their state there or before it, and a dash one that wasn't obtained.", "points": ["-1.05 | -4.81 | 2.639 | 5.515", "-0.81 | -3.75 | 1.439 | 3.988", "-0.58 | -2.65 | 0.640 | 2.782", "-0.34 | -1.55 | 0.195 | 1.883", "0.00 | 0.00 | 0.000 | 1.000", "0.25 | 1.15 | 0.082 | 0.560", "0.50 | 2.30 | 0.295 | 0.256", "0.75 | 3.45 | 0.612 | 0.068", "1.00 | 4.60 | 1.031 | 0.000", "1.37 | 6.28 | 1.896 | 0.192", "1.62 | 7.47 | 2.802 | 0.657", "1.86 | 8.56 | 3.970 | 1.461", "2.08 | 9.55 | (5.365) | 2.668"]}, "host_crystal": {"primitive_cell_Å": ["0.0000 5.0511 0.0000", "-0.0077 0.0000 5.0781", "5.2654 0.0000 -0.0080"], "supercell_matrix": [[-2, 1, -1], [1, -2, -1], [-1, -2, 1]], "nearest_image_Å": 12.5, "means_over_directions_in_r²SCAN": {"optical_permittivity": 4.88, "static_permittivity": 23.6, "mean_longitudinal_optical_phonon_meV": 83}, "masses_of_one_band_and_valley_in_HSE06": {"electron": {"density_of_states": 1.8, "harmonic_mean": 1.8}, "hole": {"density_of_states": 2.5, "harmonic_mean": 1.7}}}, "notes_on_the_results": {"notes_with_values_in_HSE06_unless_they_name_another_method": ["In Ga_Hf–N_O(+1), N has left its site.", "This Ga_Hf–N_O(0) lies 0.05 eV above the lowest that was found at that charge. The level between the two charges' lowest states is at 2.60 eV from the valence band's edge.", "Ga_Hf–N_O(0) is never the lowest charge (a negative U), by at least 0.23 eV: +1 and -2 are equal at 2.36 eV from the valence band's edge, though their lowest states and its own aren't all on one kind of site.", "When the lowest Ga_Hf–N_O(0) was given a hole, it relaxed to a state 0.65 eV above the lowest Ga_Hf–N_O(+1).", "In DD-r²SCAN an atom ended over 0.25 Å from its start, so the values are for another structure than HSE06's.", "In HISS an atom moves by over 0.6 Å, so one straight vibration describes the change only roughly."]}, "run_times": ["HSE06 relaxation and search for lower electronic states in our DFT code, 4 runs (144 atoms): 29 to 51 s each on one H100.", "HSE06 in our DFT code: both charges' relaxations, the points of both curves, and the searches for lower electronic states (144 atoms): 228 s on one H100.", "HSE06 relaxation of the perfect supercell, and band edges in the primitive cell, in our DFT code (144 atoms): 24 s on one H200.", "HSE06 electron–phonon couplings with the band edges in our DFT code (144 atoms): 143 s on one H100.", "DD-r²SCAN in our DFT code: both charges' relaxations, the points of both curves, and the searches for lower electronic states (144 atoms): 268 s on one H100.", "DD-r²SCAN relaxation of the perfect supercell, and band edges in the primitive cell, in our DFT code (144 atoms): 24 s on one H200.", "HISS in our DFT code: both charges' relaxations, the points of both curves, and the searches for lower electronic states (144 atoms): 340 s on one H100.", "HISS relaxation of the perfect supercell, and band edges in the primitive cell, in our DFT code (144 atoms): 34 s on one H200.", "r²SCAN in our DFT code: both charges' relaxations, the points of both curves, and the searches for lower electronic states (144 atoms): 1,015 s on 32 vCPUs (AMD EPYC 9755).", "r²SCAN relaxation of the perfect supercell, and band edges in the primitive cell, in our DFT code (144 atoms): 17 s on 32 vCPUs (AMD EPYC)."]}